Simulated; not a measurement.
{"formula": "LaZn2Ga2", "space_group": "I4/mmm", "property": "electric field gradients and quadrupole couplings", "method": {"name": "r²SCAN", "program": "dft", "known_error": "In our tests on 74 crystals, 83 quadrupole couplings of various elements lay typically 10% from the measured ones, and within 25% four times in five, though small ones can be far off."}, "notes": ["The gradients are for atoms at rest. Vzz is the tensor's principal value of largest size. A coupling is the size of eQVzz/h, for the isotope's tabulated quadrupole moment Q (Stone, IAEA, INDC(NDS)-0833, 2021)."], "caution": "Some of these results are doubtful; see the notes after them.", "values": {"sites": {"La": {"Vzz_1e21_V_per_m2": 5.49, "asymmetry": 0.0, "isotope": "139La", "quadrupole_coupling_size_MHz": 27.3, "highest_NQR_line_MHz": 5.86}, "Zn": {"Vzz_1e21_V_per_m2": -0.63, "asymmetry": 0.0, "isotope": "67Zn", "quadrupole_coupling_size_MHz": 1.86, "highest_NQR_line_MHz": 0.559}, "Ga": {"Vzz_1e21_V_per_m2": -7.35, "asymmetry": 0.0, "Vzz_axis": "along c", "isotope": "69Ga", "quadrupole_coupling_size_MHz": 30.4, "highest_NQR_line_MHz": 15.2}}}, "structure": {"cell": {"a": 4.303, "c": 10.542}, "sites": [["La", "2a", 0, 0, 0], ["Zn", "4e", 0, 0, 0.3835], ["Ga", "4d", 0, 0.5, 0.25]], "relaxed_in": "r²SCAN", "starting_structure": "a calculated one from the Alexandria database"}, "ground_state": {"method": "r²SCAN", "program": "dft", "energy_above_hull_meV_per_atom": 38, "magnetic_order": "none"}, "notes_on_the_results": {"notes": ["By Löwdin's projections, Ga's p orbital along the axis of Vzz holds 1.05 electrons, and the two across it 0.80 each on average. These counts move charge from anions to cations, so they compare only between sites with like neighbours, and to about 0.03 electron. In our tests such counts followed large changes of a gradient, but not always those of about 10%.", "At La and Zn, a coarser mesh of k-points may change the gradient by up to a quarter, or by 0.04 × 10²¹ V/m² where it is small.", "The remaining notes are on the crystal's structure and ground state.", "The crystal lies 38 meV per atom above another structure of this formula, one from Alexandria in space group I4/mmm too but with its atoms arranged differently."]}, "run_times": {"this_property": ["r²SCAN single point with electric field gradients, 2 runs (5 atoms): 14 s (1,944 k-points) and 28 s (4,000 k-points) on 4 vCPUs (AMD EPYC).", "r²SCAN single point (5 atoms, 864 k-points): 13 s on 4 vCPUs (AMD EPYC).", "Together these used 3.7 vCPU-minutes."]}}